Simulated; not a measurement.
{"formula": "ZrSiO4", "space_group": "I4_1/amd", "property": "point defect", "of": {"defect": "Al on Si's site"}, "method": {"name": "r²SCAN supercell at one k-point, searched from several starting structures in PBEsol, corrected for its size, and set against HSE06's band edges, with the energies of the states that are stable or nearly so from a larger supercell of 252 atoms", "program": "VASP 6.6.1, with our DFT code for the band edges and the permittivity, and pydefect 0.10.1 for the correction", "known_error": "Twenty-four acceptors' levels were 0.26 eV from measured ones on average, and mostly too deep, and localised holes were up to 0.8 eV too deep; formation energies were 0.5 eV off for Schottky and Frenkel pairs, nearly all in halides, and a like calculation of neutral oxygen vacancies was 0.8 eV off; those tests had no larger supercell, with which 21 acceptors' error fell from 0.22 to 0.16 eV."}, "notes": ["Charges from +1 to −1 were calculated, in a supercell of 96 atoms whose images lie 11.1 Å apart. There, at one mean-value k-point, away from Γ, VASP relaxed nine defect structures with PBEsol, and then, with r²SCAN, the best at each charge that the defect held. A relaxation stops, often at its first step in the second functional, once it is predicted to gain under 4 meV more in the first or 8 meV in the second, and that gain is counted. One that runs out of steps may have up to 50 meV left. The size correction (after Kumagai and Oba) uses a static permittivity of 11.9 to 12.6 by axis.", "The remaining notes are on the crystal's structure and ground state.", "The gap in r²SCAN is typically 20 to 30% too narrow, by our tests."], "caution": "Some of these results are doubtful; see the notes after them.", "values": {"host_band_gap_eV": 6.45, "stable_charges": [0, -1], "further_charges_may_be_stable": true, "transition_levels": [{"charges": "0/-1", "above_valence_band_eV": 1.03, "below_conduction_band_eV": 5.42, "kind": "hole localised at the defect"}], "formation_energy_with_fermi_level_at_valence_band_top_eV": {"+1": 3.0, "0": 2.27, "-1": 3.3}, "formation_energy_with_fermi_level_in_mid_gap_eV": 0.07, "growth_for_these_energies": {"favours_the_defect": "most", "chemical_potentials_from_elements_at_0_K_eV": {"Al": -6.62, "Si": -7.11}, "in_equilibrium_with": ["O₂ gas at 1000 K and 1 bar", "solid ZrO₂ from the Materials Project", "solid Al₂O₃ from the Materials Project"]}, "unpaired_electrons": {"0": 1, "-1": 0}, "capture_of_a_carrier": {"charge_before": 0, "captures": "electron", "zero_phonon_line_eV": 5.42, "relaxation_energy_eV": 1.14, "mean_phonon_energy_meV": 63, "huang_rhys_factor": 18.3, "classical_barrier_to_nonradiative_capture_eV": 4.0, "emission_peak_if_radiative_eV": 4.28, "emission_width_at_300_K_eV": 0.69}}, "structure": {"origin_choice": 2, "cell": {"a": 6.624, "c": 5.989}, "sites": [["Zr", "4a", 0, 0.75, 0.125], ["Si", "4b", 0, 0.25, 0.375], ["O", "16h", 0, 0.066, 0.1959]], "relaxed_in": "r²SCAN", "starting_structure": "a measured one from the Crystallography Open Database"}, "ground_state": {"method": "r²SCAN", "program": "our DFT code", "energy_above_hull_meV_per_atom": 0, "magnetic_order": "none"}, "notes_on_the_results": {"notes": ["Aligned by the mean electrostatic potential, HSE06's valence-band top lies 0.81 eV below r²SCAN's, and its conduction-band bottom 0.40 eV above r²SCAN's, whose gap is 5.23 eV with the supercell's settings. Unless it is said below, a deep level stays put while those edges move, so its depth changes by that edge's shift.", "With r²SCAN, VASP also relaxed the states that are stable or nearly so in a larger supercell, of 252 atoms whose images lie 14.5 Å apart, and corrected them likewise. That changed their energies by −0.02 eV at 0 with the hole trapped and −0.01 eV at −1. The results include those changes, while the structures, the relaxation that follows a capture and any other state's energy are the first cell's. Counting from the valence-band top, the first cell alone gave (0/−1) at 1.02 eV.", "At the level (0/−1) the hole is localised on a single O (one with 1 Al and 2 Zr neighbours). Its energy is taken from the orbital that it empties, in the distorted cell with that orbital filled, since r²SCAN would spread it out, and moves with the valence-band top from r²SCAN to HSE06. It isn't known whether the defect can turn positive, since no starting structure put a second hole into the first one's distortion.", "At a charge of −1, it has 4 O at 1.72 Å, where Si had 4 O at 1.62 Å. At a charge of 0 the defect has the localised hole. 78% of its orbital is on one O. The O's bond to Al, of 1.72 Å, lengthens by 0.06 Å, and its 2 bonds to Zr, of 2.05 to 2.21 Å, lengthen by 0.16 Å.", "At a charge of +1 it or the atoms near it can rearrange, but the best such structure that was found misses being stable by 0.73 eV where it comes nearest: it has 4 O at 1.67 to 1.78 Å, where Si had 4 O at 1.62 Å, and lies 0.4 Å off the site.", "At a charge of 0 the defect can capture an electron from the conduction-band bottom, which frees 5.42 eV. The atoms then move, by 2.0 amu^½ Å in mass-weighted distance, and give 1.14 eV to phonons, so the emission peaks at 4.28 eV. Of that relaxation, 0.34 eV is the correction for the cell's size, mostly for the ions' polarisation beyond it. The motion and its forces are only those within the cell. By the forces that set off that motion, the phonons' mean energy is 63 meV, and so the Huang–Rhys factor is 18. That makes the band 0.63 eV wide at half its height in the cold, and 0.69 eV at 300 K. The two states' parabolas cross 4.0 eV up, which is the classical barrier to capture without light. Any error in HSE06's gap passes into these energies. Stiff modes rule the phonons' mean energy, so the Huang–Rhys factor is a lower bound. The electron is taken from its band's edge, though by this method it first traps itself in this crystal, by 0.57 eV, which would lower the zero-phonon line by as much. In our tests in GaN, this method's emission peaks were 0.15 to 0.9 eV too low.", "By this method a hole also traps itself in the perfect crystal, by 0.32 eV, so no more than the rest of its depth binds it to the defect.", "O₂ is taken as no richer than at 1000 K and 1 bar, and all else is at 0 K. With the Fermi level less than 3.15 eV below the conduction-band bottom its energy is below zero, so it would form until it had pushed the Fermi level back.", "Only the nearest neighbours are listed, so longer bonds may be left out. HSE06 often makes so wide a gap too narrow, by a few tenths of an eV or, in the widest, by over 2 eV, so levels may lie further from one edge or both than is given, and one just inside the true gap may be missed. The edges' error also passes into the formation energies of charged states, and of those with a shallow or localised carrier."]}, "run_times": {"this_property": ["Our DFT code, r²SCAN single point (12 atoms, 4×4×4 k-mesh): 5 s on 4 vCPUs (AMD EPYC).", "Our DFT code, HSE06 single point with band energies (12 atoms, 45 k-points, bands at 5 k-points): 21 s on 16 vCPUs (AMD EPYC).", "Our DFT code, r²SCAN single point with band energies (12 atoms, 192 k-points, bands at 4 k-points): 8 s on 4 vCPUs (AMD EPYC).", "Our DFT code, r²SCAN DFPT Γ-point phonons, permittivity and Born charges with their ground state (12 atoms, 4×4×4 k-mesh, further k-points of its own for the field's response): 8 s on 16 vCPUs (AMD EPYC).", "pydefect, finite-size charge corrections, 13 runs: 2 to 4 s each on 4 vCPUs, summing to 30 s.", "Its runs, timed or not, include those on the perfect crystal, and any on an element, but not those behind its hull of competing phases."]}}